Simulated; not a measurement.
{"formula": "HfS2", "space_group": "P-3m1", "property": "band gap under pressure", "method": {"name": "r²SCAN+rVV10, from cells of slightly less and more volume with the shape and atoms relaxed, at 0 K", "program": "dft", "known_error": "In our tests of r²SCAN on nine mostly stiff crystals without moments, the gap's dE/d ln V was on average 1.0 eV from the measured one and its dE/dP 7 meV per GPa, though a soft crystal's error per GPa can be many times that."}, "notes": ["Its molecules, chains or layers are only weakly bound to one another, so the modulus, and any slope per GPa, is rough.", "The slopes leave out spin–orbit coupling, which can change them.", "The remaining notes are on the crystal's structure and ground state.", "A crystal with this formula and space group has been made, but this one began from another, predicted structure, and needn't have the same arrangement of atoms.", "The gap in r²SCAN+rVV10 is typically 20 to 30% too narrow, by our tests."], "caution": "The crystal's structure or ground state is in some doubt; see the notes after the results.", "values": {"gap_slope_with_pressure_meV_per_GPa": -144, "gap_slope_with_log_volume_eV": 4.27, "least_direct_gap_slope_with_log_volume_eV": 1.99, "hydrostatic_bulk_modulus_GPa": 29.6}, "measured": ["Measured: bulk modulus 31.9 GPa."], "structure": {"cell": {"a": 3.63, "c": 5.88}, "sites": [["Hf", "1a", 0, 0, 0], ["S", "2d", "1/3", "2/3", 0.2446]], "relaxed_in": "r²SCAN+rVV10", "starting_structure": "a guess, made by putting other elements into another crystal's structure, and relaxing or resizing it with learned potentials"}, "ground_state": {"method": "r²SCAN+rVV10", "program": "dft", "energy_above_hull_meV_per_atom": 0, "band_gap_eV": 1.33, "band_gap_with_spin_orbit_eV": 1.32, "magnetic_order": "none"}, "notes_on_the_results": {"notes": ["With 2% less and more volume (steps of 0.02 in ln V), and the shape and atoms relaxed, the pressure changes by +0.66 and −0.52 GPa, which is a bulk modulus of 29.6 GPa. Each 1% of volume changes a by 0.12% and c by 0.75%.", "The r²SCAN+rVV10 gap changes by −88 meV when squeezed and by +83 meV when stretched, so dE/d ln V is 4.27 eV and dE/dP is −144.5 meV per GPa.", "The least direct gap changes by −41 meV when squeezed and by +39 meV when stretched, so its dE/d ln V is 1.99 eV and its dE/dP is −67.4 meV per GPa.", "The remaining notes are on the crystal's structure and ground state.", "The crystal's relaxation began in space group P-3m1 with 9 atoms in the primitive cell, and ended within 0.03 Å of a smaller cell in that group.", "Only estimates put some other structures of this formula higher, so one may still be lower. They rest on stored DFT results in the DFT code's r²SCAN, shifted by a fit to the scale of the DFT code's r²SCAN+rVV10. Only the shift depends on structures that a learned potential relaxed."]}, "run_times": {"this_property": ["r²SCAN+rVV10 relaxation in a fixed cell, 5 runs (3 atoms, 700 k-points): from 6 s (1 step) to 9 s (3 steps) on 4 vCPUs (AMD EPYC), summing to 39 s.", "r²SCAN+rVV10 single point with band energies, 3 runs (3 atoms, 196 k-points): from 5 s (bands at 66 k-points) to 5 s (bands at 67 k-points) on 4 vCPUs (AMD EPYC), summing to 15 s.", "Together these used 3.6 vCPU-minutes."]}}